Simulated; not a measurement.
{"formula": "ZnPtTeO6", "space_group": "P-31c", "property": "electronic permittivity and Born charges", "method": {"name": "HSE06 perturbation theory, with the ions held, on the structure from r²SCAN", "program": "dft", "known_error": "In our tests of HSE06 on 19 crystals without moments, the electronic permittivity was typically 2% from the measured one, and at worst 35% too low."}, "notes": ["The indices and the reflectance, at normal incidence, hold well below the gap and above the vibrations, and the polarisability is by Clausius and Mossotti's relation. A single permittivity is a mean over directions, and the single index and the reflectance follow from the mean electronic permittivity. The principal indices are listed lowest first, and the birefringence is their spread.", "Tensors have x along a and y in the plane of a and b, and a Born tensor is that of the atom at its site's listed position, with a row for each direction of the field.", "The structure's stability wasn't tested in HSE06.", "The values leave out spin–orbit coupling.", "The remaining notes are on the crystal's structure and ground state.", "The gap of an oxide of Zn, Cd, In or tetravalent Sn in r²SCAN is often half the real one."], "values": {"electronic_permittivity": 4.75, "refractive_index": 2.18, "principal_refractive_indices": [1.924, 2.296, 2.296], "birefringence": 0.373, "reflectance_below_the_gap": 0.138, "electronic_polarisability_Å3_per_formula_unit": 13.5, "electronic_permittivity_tensor": [[5.27, 0, 0], [0, 5.27, 0], [0, 0, 3.7]], "born_charges_e": [{"site": "Zn", "mean": 2.88, "tensor": [[2.73, 0.16, 0], [-0.16, 2.73, 0], [0, 0, 3.17]]}, {"site": "Pt", "mean": 2.76, "tensor": [[3.35, 0, 0], [0, 3.35, 0], [0, 0, 1.58]]}, {"site": "Te", "mean": 5.0, "tensor": [[5.95, 0, 0], [0, 5.95, 0], [0, 0, 3.1]]}, {"site": "O", "mean": -1.77, "tensor": [[-2.49, -0.45, 0.41], [-0.08, -1.52, -0.4], [0.4, -0.44, -1.31]]}]}, "structure": {"cell": {"a": 5.136, "c": 8.893}, "sites": [["Zn", "2b", 0, 0, 0], ["Pt", "2c", "1/3", "2/3", 0.25], ["Te", "2d", "2/3", "1/3", 0.25], ["O", "12i", 0.0091, 0.3541, 0.6317]], "relaxed_in": "r²SCAN", "starting_structure": "a calculated one from the Alexandria database"}, "ground_state": {"method": "r²SCAN", "program": "dft", "energy_above_hull_meV_per_atom": 9, "magnetic_order": "none"}, "notes_on_the_results": {"notes": ["The remaining notes are on the crystal's structure and ground state.", "The crystal lies 9 meV per atom above another structure of this formula, one built by analogy with a form of NiPtTeO₆, in space group P4_2nm."]}, "run_times": {"this_property": ["HSE06 single point (18 atoms, 32 k-points): 15 s on 16 vCPUs (AMD EPYC).", "HSE06 DFPT permittivity and Born charges with their ground state (18 atoms, 32 k-points, further k-points of its own for the field's response): 54 s on 16 vCPUs (AMD EPYC).", "Together these used 18 vCPU-minutes."]}}